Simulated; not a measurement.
{"formula": "SrAg2SiSe3S", "space_group": "P1", "property": "lattice thermal conductivity", "of": {"temperature_K": 300}, "method": {"name": "the phonons' Boltzmann equation with three-phonon, four-phonon and isotope scattering, and wave-like tunnelling between branches, on forces from r²SCAN+rVV10", "program": "The DFT code, phono3py 4.13 and FourPhonon 1.3, with our own scripts for the force constants", "known_error": "In our tests near 300 K, some in PBEsol, crystals that were too anharmonic for this method or had imaginary modes came out at 0.3 to 4 times the measured value."}, "notes": ["Se and S are ordered here on sites with like surroundings, over which a real sample may mix them at random. The conductivity is the ordered model's. Scattering by disorder is left out, so the disordered alloy's may be several times lower, above all where it mixes unlike masses.", "An element's sites are numbered in the order in which the structure lists them.", "Wavevectors q are in the reciprocal axes of the conventional cell.", "The remaining notes are on the crystal's structure and ground state.", "r²SCAN+rVV10 puts Cu's and Ag's filled d levels too high, so such a compound's gap is typically 0.6 to 1.1 eV too narrow, and can close."], "caution": "Some of these results are doubtful; see the notes after them.", "values": {"conductivity_W_per_m_K": null}, "structure": {"cell": {"a": 6.233, "b": 6.305, "c": 6.322, "alpha": 104, "beta": 111.96, "gamma": 112.37}, "sites": [["Ag", "1a", 0, 0, 0], ["Ag", "1a", -0.0006, 0.4004, 0.3718], ["Sr", "1a", 0.4974, 0.1866, 0.6751], ["Si", "1a", 0.511, 0.6871, 0.1769], ["Se", "1a", 0.1223, 0.3383, 0.8258], ["Se", "1a", 0.4977, 0.0355, 0.1466], ["Se", "1a", 0.5112, 0.6632, 0.5309], ["S", "1a", 0.8655, 0.7065, 0.1944]], "relaxed_in": "r²SCAN+rVV10", "starting_structure": "a calculated one from the Open Quantum Materials Database"}, "ground_state": {"method": "r²SCAN+rVV10", "program": "dft", "energy_above_hull_meV_per_atom": 17, "magnetic_order": "none"}, "notes_on_the_results": {"notes": ["The conductivity isn't settled, since at 300 K the calculated widths of its phonons are on average 8.2% of their frequencies, and we trust this perturbation theory only up to 8%. Without four-phonon scattering, whose calculated rates are unsure once they are so high, the mean width would be 5.1%. The fitted force constants give no imaginary phonon.", "The solution itself came to 0.60 W/(m K), as a mean over directions. That and the figures below may be far off, and count as no values. In our tests, crystals that were too anharmonic mostly came out at 0.4 to 0.9 times their measured conductivities, but CuI at 4 times. The force constants were fitted to the forces in 296 randomly displaced supercells, with Born charges found by perturbation theory with r²SCAN.", "By direction, the solution came to 0.58 W/(m K) along a, 0.63 along b and 0.61 along c, and its principal values are 0.49, 0.53 and 0.79. The lowest lies 21° from the normal to a and b.", "The heat capacity is 1.62 MJ/(m³ K). In displacements as large as classical thermal motion's, the cubic forces are 21% of the harmonic ones. The strongest bonds set that figure, which says little of a loosely held atom. Over all the modes, most of which carry little heat, the phonons' widths are on average 8.2% of their frequencies, and would be 5.1% without four-phonon scattering. Four-phonon collisions make 20% of the scattering of those that carry the heat.", "Half of the heat is carried by phonons below 26 cm⁻¹, and nine tenths below 123, in a spectrum that reaches 517 and whose widest gap runs from 276 to 402. Half is carried by free paths of over 8.7 nm, in modes that hold 0.62% of the heat capacity. Half is carried by phonons that are faster than 1.6 km/s, and half by those that live longer than 5.2 ps. These medians follow whichever modes still carry the heat, so more scattering can raise them.", "By frequency, in steps of 20 cm⁻¹ from zero, the shares of the heat are 29, 38, 9, 6, 5, 3, 3, 2 and 2%, with 4% above 180. By branch, counted from the lowest at each wavevector, the first 6 carry 18, 30, 23, 3, 2 and 1%, and the other 18 together 24%.", "These are the 8 modes with the largest shares of the heat on this mesh of 1,331 wavevectors, each with its number of equivalent wavevectors, its frequency, speed and lifetime, and their joint share: branch 3 at q = (0, 1/11, 0), ×2, 22 cm⁻¹, 3.9 km/s, 17 ps, 3.6%; branch 3 at q = (1/11, 0, −1/11), ×2, 23 cm⁻¹, 3.9 km/s, 16 ps, 3.4%; branch 2 at q = (0, 1/11, −1/11), ×2, 12 cm⁻¹, 1.9 km/s, 54 ps, 2.8%; branch 3 at q = (1/11, −1/11, 0), ×2, 20 cm⁻¹, 3.3 km/s, 15 ps, 2.3%; branch 3 at q = (0, 1/11, −1/11), ×2, 25 cm⁻¹, 4.1 km/s, 8.3 ps, 1.9%; branch 3 at q = (1/11, 0, 0), ×2, 24 cm⁻¹, 3.8 km/s, 8.7 ps, 1.8%; branch 3 at q = (0, 0, 1/11), ×2, 19 cm⁻¹, 3.2 km/s, 12 ps, 1.7%; branch 2 at q = (1/11, 0, 0), ×2, 11 cm⁻¹, 1.7 km/s, 41 ps, 1.7%. The modes nearest Γ also stand for the longer waves that the mesh misses, so their shares, and those of the lowest frequencies, depend on the mesh. The four-phonon rates are sampled at random, so the lifetime and share of a mode that is scattered mostly that way can be far off.", "It would be 21% higher without four-phonon scattering, 2% higher with one isotope of each element, and the same by relaxation times. Tunnelling between modes gives 32% of it, or 0.19 W/(m K), which is left out of the shares of the heat above. Our own correction for the longest sound waves, which phono3py's mesh samples poorly, gives 10% of the conductivity. In grains of 100 nm, whose walls scatter every phonon, it is 0.53 W/(m K), or 88% as much. That includes 0.19 W/(m K) of tunnelling, which was calculated again with the walls' scattering added to the modes' widths. Of the heat in those grains, tunnelling aside, half is carried below 33 cm⁻¹ and nine tenths below 133, and the lowest three branches carry 65%. With tunnelling, the conductivity within such a grain is 0.52 W/(m K) along a, 0.55 along b and 0.54 along c. Tunnelling isn't calculated again for the mean values without four-phonon scattering and with one isotope of each element, but is held at 0.19 W/(m K).", "By the fitted force constants, the lowest optical mode at Γ is 42 cm⁻¹, with 37% of its kinetic energy on Ag (27% on Ag2 and 11% on Ag1), 33% on Se (19% on Se2) and 29% on Sr; and the lowest mode of the waves that double the cell, at q = (1/2, 1/2, 0), is 28 cm⁻¹, with 85% of its kinetic energy on Ag (43% on Ag1 and 42% on Ag2) and 12% on Se. Under 40 cm⁻¹ the fit can be off by tens of cm⁻¹, and can hide a weak instability. A mode can be low because its atoms are heavy, so these shares needn't show which atom is held most loosely.", "At 300 K its phonons are strongly damped. Heat then also shifts their frequencies, which is left out, and can change the value by a third or more.", "A separate calculation of its harmonic spectrum, by frozen waves, found no imaginary mode at its own wavevectors."]}, "run_times": {"this_property": ["Drawing of randomly displaced supercells: 2 s on 4 vCPUs (AMD EPYC).", "r²SCAN+rVV10 single point, 226 runs: from 4 s (32 atoms, 2×2×2 k-mesh) to 36 s (40 atoms, 9 k-points) on 16 vCPUs, summing to 46 min.", "r²SCAN+rVV10 single point, 74 runs (24 atoms): from 19 s (9 k-points) to 53 s (12 k-points) on 4 vCPUs (Intel Xeon), summing to 35 min.", "r²SCAN DFPT permittivity and Born charges with their ground state (8 atoms, 5×5×5 k-mesh, further k-points of its own for the field's response): 65 s on 16 vCPUs (AMD EPYC).", "phono3py and FourPhonon, phonon Boltzmann transport with three-phonon scattering and randomly sampled four-phonon processes, after a fit of force constants to given forces (8 atoms, 1,331 three-phonon q-points): 16 min on 16 vCPUs (AMD EPYC).", "Together these used 19 vCPU-hours."]}}